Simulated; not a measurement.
{"formula": "Zr3Ni8Ga", "space_group": "R3m", "property": "electric field gradients and quadrupole couplings", "method": {"name": "r²SCAN", "program": "our DFT code", "known_error": "In our tests on 74 crystals, none a known magnet or with a U, 83 quadrupole couplings lay typically 10% from the measured ones, but small ones can be far off, and in four salts with nearly degenerate d orbitals Fe's Mössbauer splittings were mostly 1.6 to 3 times too large."}, "notes": ["The gradients are for atoms at rest. Vzz is the tensor's principal value of largest size. A coupling is the size of eQVzz/h, for the isotope's tabulated quadrupole moment Q (Stone, IAEA, INDC(NDS)-0833, 2021). A site's number counts its element's sites in the structure's order.", "The gradient at Ni1, Ni2, Ni3 and Ni4 is less sure than the known error says. In our repeats of gradients over 0.3 × 10²¹ V/m² that passed our other checks, our DFT code's and VASP's sizes differed by over a quarter at 17 of 48 sites of Ni and 12 of 44 of Ir, against 4% of all others.", "The gradients are those of the magnetic state, whose order, uneven filling of the orbitals or slight distortion can give a site a gradient or an asymmetry that the structure's symmetry forbids. Where it makes a site's atoms differ, the largest is given. An NQR line leaves out the hyperfine field of that order, which would split it."], "caution": "The crystal's structure or ground state is in some doubt; see the notes after the results.", "structure": {"cell": {"a": 4.83, "c": 23.675}, "sites": [["Zr", "3a", 0, 0, 0], ["Zr", "3a", 0, 0, 0.1278], ["Zr", "3a", 0, 0, 0.5161], ["Ni", "3a", 0, 0, 0.3181], ["Ni", "3a", 0, 0, 0.819], ["Ni", "9b", 0.1657, 0.8343, 0.4028], ["Ni", "9b", 0.1686, 0.8314, 0.9019], ["Ga", "3a", 0, 0, 0.6409]], "relaxed_in": "r²SCAN", "starting_structure": "a calculated one from the Alexandria database"}, "values": {"sites": {"Zr1": {"Vzz_1e21_V_per_m2": -0.3, "asymmetry": 0.0, "isotope": "91Zr", "quadrupole_coupling_size_MHz": 1.29, "highest_NQR_line_MHz": 0.387}, "Zr2": {"Vzz_1e21_V_per_m2": -0.36, "asymmetry": 0.0, "isotope": "91Zr", "quadrupole_coupling_size_MHz": 1.52, "highest_NQR_line_MHz": 0.457}, "Zr3": {"Vzz_1e21_V_per_m2": 2.55, "asymmetry": 0.0, "isotope": "91Zr", "quadrupole_coupling_size_MHz": 10.9, "highest_NQR_line_MHz": 3.26}, "Ni1": {"Vzz_1e21_V_per_m2": -4.53, "asymmetry": 0.0, "isotope": "61Ni", "quadrupole_coupling_size_MHz": 17.8, "highest_NQR_line_MHz": 8.88}, "Ni2": {"Vzz_1e21_V_per_m2": -3.28, "asymmetry": 0.0, "isotope": "61Ni", "quadrupole_coupling_size_MHz": 12.8, "highest_NQR_line_MHz": 6.42}, "Ni3": {"Vzz_1e21_V_per_m2": -3.17, "asymmetry": 0.25, "isotope": "61Ni", "quadrupole_coupling_size_MHz": 12.4, "highest_NQR_line_MHz": 6.27}, "Ni4": {"Vzz_1e21_V_per_m2": -4.9, "asymmetry": 0.23, "isotope": "61Ni", "quadrupole_coupling_size_MHz": 19.2, "highest_NQR_line_MHz": 9.69}, "Ga": {"Vzz_1e21_V_per_m2": -0.15, "asymmetry": 0.0, "Vzz_axis": "along c (towards a neighbouring Zr)", "isotope": "69Ga", "quadrupole_coupling_size_MHz": 0.602, "highest_NQR_line_MHz": 0.301}}}, "ground_state": {"method": "r²SCAN", "program": "our DFT code", "energy_above_hull_meV_per_atom": 65, "magnetic_order": "ferromagnetic", "kind_of_order_is_decided_in_this_method": false}, "notes_on_the_results": {"notes": ["By Löwdin's projections, Ga's p orbital along the axis of Vzz holds 0.90 electrons, and the two across it 0.91 each on average. These counts move charge from anions to cations, so they compare only between sites with like neighbours, and to about 0.03 electron. In our tests an imbalance of under 0.2 electron followed the gradient poorly.", "At Zr1, Zr2, Zr3, Ni1, Ni2, Ni3 and Ni4, a coarser mesh of k-points may change the gradient by up to a quarter, or by 0.04 × 10²¹ V/m² where it is small.", "The remaining notes are on the crystal's structure and ground state.", "The magnetic order is undecided, since the lowest states are too close to rank with confidence. DFT often gives a metal weak moments that the real one lacks, so this one's may not be real."]}, "run_times": {"this_property": ["Our DFT code, r²SCAN single point with electric field gradients, 2 runs (12 atoms, spin-polarised): 58 s (500 k-points) and 2.2 min (1,323 k-points) on 16 vCPUs (AMD EPYC).", "Our DFT code, r²SCAN single point (12 atoms, 500 k-points, spin-polarised): 85 s on 16 vCPUs (AMD EPYC).", "Together these used 74 vCPU-minutes."]}}